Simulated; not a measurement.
{"formula": "GaN", "space_group": "P6_3mc", "property": "point defect", "of": {"defect": "Ti on Ga's site"}, "method": {"name": "DD-RSH-CAM supercell at one k-point, with the atoms relaxed from where r²SCAN left them after a search in PBEsol, and corrected for its size, with r²SCAN's changes of energy in a larger supercell of 140 atoms", "program": "Our DFT code for the hybrid's energies, with VASP 6.6.1 for the search and the defect's orbitals, our DFT code for the band gap and the permittivities, and pydefect 0.10.1 for the correction", "known_error": "Only four levels of V to Ni in semiconductors were checked, which were 0.5 eV from measured ones on average and up to 1.2; those tests had no larger supercell and no relaxation in the hybrid. This method failed a later check on 3d metals on a host atom's site, though it would have passed without the cases in Ge. It missed 4 of 13 measured levels, and we allowed at most a fifth. With each missed one put at a band edge, it was off by 27% of the gap on average, and a guess of mid-gap by 28%. That leaves out 32 more, which it hadn't settled or hadn't been run for. Of the 8 in hosts other than Ge it missed 1, and was off by 19%, against that guess's 23%. Those checks against measurement, and any on this hybrid's levels in the notes, took its energies from VASP, and weren't repeated with our DFT code's, which are used here."}, "notes": ["Charges from +1 to −1 were calculated, in a supercell of 72 atoms whose images lie 9.5 Å apart. There, at one mean-value k-point, away from Γ, VASP relaxed ten defect structures with PBEsol, and then, with r²SCAN, the best at each charge that the defect held. A relaxation stops, often at its first step in the second functional, once it is predicted to gain under 4 meV more in the first or 8 meV in the second, and that gain is counted. One that runs out of steps may have up to 50 meV left. The size correction (after Kumagai and Oba) uses a static permittivity of 9.6 to 10.6 by axis.", "Only the nearest neighbours are listed, so longer bonds may be left out.", "The remaining notes are on the crystal's structure and ground state.", "The gap in r²SCAN is typically 20 to 30% too narrow, by our tests."], "structure": {"cell": {"a": 3.183, "c": 5.183}, "sites": [["Ga", "2b", "1/3", "2/3", 0], ["N", "2b", "1/3", "2/3", 0.3768]], "relaxed_in": "r²SCAN", "starting_structure": "a calculated one from the Materials Project"}, "values": {"host_band_gap_eV": 3.64, "stable_charges": [1, 0], "further_charges_may_be_stable": true, "transition_levels": [{"charges": "+1/0", "above_valence_band_eV": 3.32, "below_conduction_band_eV": 0.32}]}, "ground_state": {"method": "r²SCAN", "program": "our DFT code", "energy_above_hull_meV_per_atom": 0, "magnetic_order": "none"}, "notes_on_the_results": {"notes": ["VASP then relaxed the perfect cell and three of the defect's structures in DD-RSH-CAM, on the same lattice. The perfect cell's atoms hardly moved. The valence-band top is the perfect cell's highest level, moved by r²SCAN's step from its k-point to the true top. The gap of 3.64 eV is DD-RSH-CAM's by our DFT code on r²SCAN's structure, plus the 0.01 eV by which relaxing widened it at the cell's k-point. DD-RSH-CAM's share of exact exchange falls from 100% at short range to 18% at long range, which is the inverse of the crystal's electronic permittivity, and is half way between at 0.3 Å. Our DFT code then relaxed each of VASP's DD-RSH-CAM supercells further, with its own PAW files, starting from VASP's spins, and sought no other spin. The hybrid's structures, energies and forces, the potentials for its size corrections and the perfect cell's moves, gain and levels are all our DFT code's. VASP's runs give only the shapes and heights of the defect's orbitals, which decide whether a state counts, and the atoms' shares of the spin.", "With r²SCAN, VASP also relaxed the states that are stable or nearly so in a larger supercell, of 140 atoms whose images lie 12.2 Å apart, and corrected them likewise. That changed their energies by +0.06 eV at +1 and +0.11 eV at 0. DD-RSH-CAM wasn't run in that cell, and its energies at those charges are given the same changes.", "As the Fermi level rises through the gap, the defect's charge goes from +1 to 0. (+1/0) lies 3.32 eV above the valence-band top and 0.32 eV below the conduction-band bottom. No negative state was found to be stable in the gap (but no starting structure put a second electron into the first one's distortion).", "Counting from the valence-band top, the study from r²SCAN's energies, in HSE06's gap of 3.2 eV, has (+1/0) at 2.91 eV. That puts (+1/0) 0.29 eV below HSE06's conduction-band bottom. That study's energy at a charge of 0 isn't plain r²SCAN's, whose self-interaction tends to spread a carrier. The trapped electron's energy is taken from its orbital, as calculated in the same structure without that carrier.", "At a charge of +1, it has 4 N at 1.92 Å, where Ga had 4 N at 1.95 Å. At a charge of 0, with one unpaired electron and 92% of the atoms' spin on one Ti, it has 4 N at 1.97 to 2.04 Å, where Ga had 4 N at 1.95 Å.", "No figures are given for its capture of a hole at a charge of 0, since this study doesn't settle them.", "Where Ti has a partly filled d or f shell, its levels are less sure, since its starting structures and spins come from semilocal functionals, and a hybrid too can misplace such a shell. At a charge of −1 the extra electrons spread widely from each of the search's usual starting structures that settled in PBEsol, whose conduction band lies too low. So three distorted starting structures were relaxed again at a k-point where that band lies 1.28 eV higher. None gave a settled structure with those electrons localised in the gap. A DX centre isn't ruled out.", "The functionals r²SCAN, HSE06 and DD-RSH-CAM agree that this defect can turn positive (a donor level), and that it is stable at a charge of +1 and 0. A level counts here however deep it is, and needn't dope the crystal. Further charges may be stable in each. The one level that can be compared is (+1/0): r²SCAN, HSE06 and DD-RSH-CAM put it 91%, 93% and 91% of the way up their gaps, and differ by 2% of the gap. These results aren't independent: each hybrid starts from r²SCAN's structures and spins and tries no other charge, and r²SCAN takes HSE06's band edges."]}, "run_times": {"this_property": ["Our DFT code, r²SCAN DFPT permittivity and Born charges with their ground state (4 atoms, 486 k-points, further k-points of its own for the field's response): 12 s on 4 vCPUs (Intel Xeon).", "Our DFT code, RPA@r²SCAN dielectric matrix at one q-point with its ground state (4 atoms, 18 k-points, 408 empty bands, 150 eV screening cutoff): 4 s on 4 vCPUs (AMD EPYC).", "Our DFT code, DD-RSH-CAM single point (4 atoms, 245 k-points): 9 s on 16 vCPUs (AMD EPYC).", "Our DFT code, r²SCAN single point (4 atoms, 245 k-points): 5 s on 4 vCPUs (AMD EPYC).", "Our DFT code, HSE06 single point (4 atoms, 245 k-points): 9 s on 16 vCPUs (AMD EPYC).", "Our DFT code, r²SCAN single point with band energies (4 atoms, 486 k-points, bands at 4 k-points): 3 s on 4 vCPUs (AMD EPYC).", "Our DFT code, r²SCAN DFPT Γ-point phonons, permittivity and Born charges with their ground state (4 atoms, 486 k-points, further k-points of its own for the field's response): 17 s on 4 vCPUs (AMD EPYC).", "pydefect, finite-size charge corrections, 20 runs: 2 to 4 s each on 4 vCPUs, summing to 50 s.", "Our DFT code, DD-RSH-CAM single point of a supercell, 2 runs (72 atoms, 1 k-point): 2.4 to 2.8 min each on 4 vCPUs (Intel Xeon).", "Our DFT code, DD-RSH-CAM further relaxation of a supercell's atoms, 4 runs (72 atoms, 1 k-point): from 7.7 min (2 steps) to 42 min (spin-polarised, 3 steps) on 4 vCPUs (Intel Xeon), summing to 95 min.", "Its runs, timed or not, include those on the perfect crystal, and the semilocal search for the defect's structures."]}}